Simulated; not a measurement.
{"formula": "Na2ZrGeS5", "space_group": "Cmc2_1", "property": "spin–orbit splittings at the band edges", "method": {"name": "r²SCAN with spin–orbit coupling", "program": "dft", "known_error": "In our tests on 11 semiconductors with no atom heavier than tellurium, r²SCAN's split-off energies were typically 5% under the measured ones (in Carrier and Wei, arXiv:cond-mat/0403409), while its gaps are usually too narrow, and its spin splittings have had only one test against measurement (Sakano et al., arXiv:1205.3005)."}, "notes": ["The bands, and so the gap, were made self-consistent with spin–orbit coupling, with no atom moved.", "Coordinates of k are in the reciprocal axes of the conventional cell.", "The remaining notes are on the crystal's structure and ground state.", "The gap in r²SCAN is typically 20 to 30% too narrow, by our tests."], "structure": {"cell": {"a": 3.689, "b": 17.5, "c": 12.657}, "sites": [["Na", "4a", 0, 0.1002, 0], ["Na", "4a", 0, 0.1224, 0.3294], ["Zr", "4a", 0, 0.2221, 0.6125], ["Ge", "4a", 0, 0.4333, 0.2386], ["S", "4a", 0, 0.0523, 0.6278], ["S", "4a", 0, 0.2926, 0.981], ["S", "4a", 0, 0.3075, 0.2613], ["S", "4a", 0, 0.3526, 0.6546], ["S", "4a", 0, 0.4963, 0.3818]], "relaxed_in": "r²SCAN", "starting_structure": "a calculated one from the Alexandria database"}, "values": {"r²SCAN_gap_without_the_coupling_eV": 1.33, "r²SCAN_gap_with_the_coupling_eV": 1.33, "valence_top_at": "zone-boundary point k = (0, 1, 0)", "conduction_bottom_at": "Γ", "valence_spin_splitting_meV": 0, "valence_spin_splitting_coefficient_α_eV_Å": "under 0.05", "conduction_spin_splitting_meV": 0, "conduction_spin_splitting_coefficient_α_eV_Å": "under 0.05"}, "ground_state": {"method": "r²SCAN", "program": "dft", "energy_above_hull_meV_per_atom": 48, "magnetic_order": "none"}, "notes_on_the_results": {"notes": ["Without the coupling, neither edge is a threefold level that lies clear of the other bands, so no split-off energy is given.", "Spins at the valence edge: the band's two branches lie within 1 meV of each other. Near the zone-boundary point k = (0, 1, 0) they have no splitting that is linear in k, or one with a coefficient under 0.05 eV Å. The fit gives about 0.011, which is too small to be resolved here.", "Spins at the conduction edge: the band's two branches lie within 1 meV of each other. Near Γ they have no splitting that is linear in k, or one with a coefficient under 0.05 eV Å. The fit gives about 0.007, which is too small to be resolved here."]}, "run_times": {"this_property": ["r²SCAN+SOC single point with band energies (18 atoms, 24 k-points, with a search for the band edges over many further k-points): 2.1 min on 16 vCPUs (Intel Xeon)."]}}